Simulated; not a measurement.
{"formula": "Sr3Au3Sn8", "space_group": "C2/m", "property": "Mössbauer parameters", "of": {"nucleus": "197Au"}, "method": {"name": "r²SCAN", "program": "dft", "known_error": "Those of linear gold(I) were 11 to 38% too small, and those of square-planar gold(III) up to 1.9 mm/s off, most of all where the measured one is near zero."}, "notes": ["Spin–orbit coupling is left out, which can move the gradients at and beside Au and Sn. In our tests it moved some heavy elements' by next to nothing, and Bi's in Bi₂Se₃ by over half.", "Where the asymmetry is near 1, the signs and Vzz's axis say little.", "The line was fitted to shifts from −1.47 to +2.45 mm/s, so one outside that range may be further off.", "The remaining notes are on the crystal's structure and ground state.", "r²SCAN puts grey tin, the reference for Sn, about 0.1 eV per atom too far below white tin, the metal (against the real difference in Mehl et al., arXiv:2010.07168). So a metal's formation energy can be about 0.1 eV too high for each Sn atom, as our fit to measured intermetallics also finds, with a wide scatter. That changes its energy above the hull only where elemental Sn is a competing phase."], "caution": "Some of these results are doubtful; see the notes after them.", "structure": {"cell": {"a": 16.963, "b": 5.103, "c": 10.509, "beta": 124.39}, "sites": [["Sr", "2a", 0, 0, 0], ["Sr", "4i", 0.2996, 0, 0.3184], ["Au", "2c", 0, 0, 0.5], ["Au", "4i", 0.3412, 0, 0.6834], ["Sn", "4i", 0.1411, 0, 0.4262], ["Sn", "4i", 0.1478, 0, 0.8747], ["Sn", "4i", 0.3437, 0, 0.9482], ["Sn", "4i", 0.4894, 0, 0.303]], "relaxed_in": "r²SCAN", "starting_structure": "a calculated one from the Alexandria database"}, "values": {"sites": {"Au1": {"isomer_shift_mm_per_s": null, "quadrupole_splitting_mm_per_s": -1.66, "Vzz_1e21_V_per_m2": -15.6, "asymmetry": 0.18, "Vzz_axis": "towards a neighbouring Sn"}, "Au2": {"isomer_shift_mm_per_s": null, "quadrupole_splitting_mm_per_s": 0.61, "Vzz_1e21_V_per_m2": 5.0, "asymmetry": 0.98}}}, "ground_state": {"method": "r²SCAN", "program": "dft", "energy_above_hull_meV_per_atom": 101, "magnetic_order": "none"}, "notes_on_the_results": {"notes": ["The parameters are for atoms at rest. Velocities are for the γ ray of 77.3 keV. The splitting has the sign of eQVzz, for the ground level's tabulated quadrupole moment Q of +547 mb (Stone, IAEA, INDC(NDS)-0833, 2021). A site's number counts its element's sites in the structure's order.", "At Au1 the isomer shift comes out as +2.08 mm/s.", "At Au2 the isomer shift comes out as +2.85 mm/s.", "At Au2, a coarser mesh of k-points changes the quadrupole splitting by 0.04 mm/s.", "At Au2 the asymmetry is so near 1 that the quadrupole splitting and Vzz have no sign.", "By Löwdin's projections in the DFT code, Au1's d orbitals hold 9.68 electrons, and dxy + dx²−y² − (dxz + dyz)/2 − dz² is +0.05, with z along the axis of Vzz; Au2's d orbitals hold 9.63 electrons, and dxy + dx²−y² − (dxz + dyz)/2 − dz² is +0.03, with z along the axis of Vzz. These counts move charge from anions to cations, so they compare only between sites with like neighbours, and to about 0.03 electron. A positive imbalance makes Vzz more positive, but uneven p orbitals, which aren't counted, often outweigh it.", "The isomer shift is against a source in Pt, from the density at the nucleus by a straight line that is fitted to the measured shifts of 12 sites. It misses those by nearly a fifth of their range, so the shift isn't given as a value."]}, "run_times": {"this_property": ["r²SCAN single point with electric field gradients (14 atoms, 540 k-points): 39 s on 16 vCPUs (Intel Xeon).", "r²SCAN single point with electric field gradients on a coarser k-mesh as a check (14 atoms, 240 k-points): 64 s on 4 vCPUs (Intel Xeon).", "r²SCAN single point (14 atoms, 240 k-points): 21 s on 16 vCPUs (AMD EPYC).", "Together these used 20 vCPU-minutes."]}}